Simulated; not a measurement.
{"formula": "Fe2AlGe", "space_group": "Fm-3m", "property": "vacancy", "of": {"defect": "Ge vacancy", "ends_as": "Fe on Ge's site beside a vacancy of Fe", "charge": 0}, "method": {"name": "r²SCAN supercell, relaxed in a fixed cell", "program": "dft", "known_error": "In 25 pure metals the vacancy's energy was 0.3 eV from the measured one on average and up to 1.1 eV off; no alloy or metallic compound was checked, and of magnetic compounds only two oxides, whose O vacancies were 0.3 and 0.9 eV too high."}, "notes": ["It is in an antiferromagnetic supercell of 64 atoms that repeats every 9.9 Å.", "The remaining notes are on the crystal's structure and ground state.", "r²SCAN puts the magnetic metals Cr, Fe and Co too low in energy beside many of their compounds, so one that has been made can seem unstable, most of all where that element is among its competing phases.", "r²SCAN can give a metal moments that are too large, or that the real one lacks, and can choose the wrong order."], "caution": "Some of these results are doubtful; see the notes after them.", "structure": {"cell": {"a": 5.722}, "sites": [["Fe", "8c", 0.25, 0.25, 0.25], ["Al", "4a", 0, 0, 0], ["Ge", "4b", 0.5, 0.5, 0.5]], "relaxed_in": "r²SCAN", "starting_structure": "a calculated one from the Materials Project"}, "values": {"formation_energy_with_its_atom_put_in_its_element_eV": 0.02, "the_same_with_no_atom_moved_eV": 2.36, "element_as": "Ge (space group Fd-3m)", "change_of_net_moment_muB": 0.4}, "ground_state": {"method": "r²SCAN", "program": "dft", "energy_above_hull_meV_per_atom": 198, "magnetic_order": "antiferromagnetic"}, "notes_on_the_results": {"notes": ["Relaxing moves the nearest atoms: 8 Fe by between 2.43 Å inwards and 0.04 Å outwards; 6 Al by 0.06 Å inwards on average. One Fe atom moves into the empty site and leaves its own, so the defect is an antisite beside a vacancy of Fe. The distances that shorten by 0.4 Å or more, to under 3.6 Å, are 3 Fe–Fe from 4.05 to 2.43 Å, 1 Fe–Fe from 4.96 to 2.44 Å and 3 Al–Fe from 4.74 to 2.81 Å.", "A learned potential (PET-OMat) gave DFT its first guess. It also pushed the atoms around this vacancy to look for other minima, and the lowest that it reached in that way led DFT to the form that counts. Such a search can miss a still lower one. Also relaxed: the same site from the undistorted crystal, 1.92 eV higher (its largest move is Fe's 0.06 Å). That comparison is only on the relaxation's coarser k-points.", "The crystal lies above a mixture that has elemental Ge, so Ge's chemical potential in it may be above the element's, which would raise the energy by as much."]}, "run_times": {"this_property": ["The learned potential PET-OMat, relaxations of a supercell with a vacancy (63 atoms, 1 defect position): 31 s on 16 vCPUs (Intel Xeon).", "r²SCAN relaxation in a fixed cell, 3 runs (3×3×3 k-mesh, spin-polarised): from 43 s (63 atoms, 5 steps) to 3.6 min (64 atoms, 5 steps) on 16 vCPUs (AMD EPYC), summing to 6.7 min.", "r²SCAN single point, 2 runs (4 atoms, spin-polarised): 8 s (432 k-points) and 20 s (3,456 k-points) on 4 vCPUs (AMD EPYC).", "r²SCAN single point, 2 runs (63 atoms, spin-polarised): 1.8 min (3×3×3 k-mesh) and 5.4 min (6×6×6 k-mesh) on 16 vCPUs (AMD EPYC).", "Together these used 3.9 vCPU-hours.", "Its runs, timed or not, include those on the perfect crystal, but not any shared ones behind its element's energy."]}}